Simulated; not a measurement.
{"formula": "CuAlBrCl3", "space_group": "P1", "property": "band gap", "method": {"name": "HSE06, without phonons or spin–orbit coupling, but for the values that name the coupling", "program": "dft"}, "notes": ["Coordinates of k are in the reciprocal axes of the conventional cell.", "The remaining notes are on the crystal's structure and ground state.", "r²SCAN binds monovalent Cu in halides too weakly against divalent Cu and the metal, by 0.3 to 0.5 eV for each Cu atom in our tests against measurement. So it makes the real CuCl, CuBr and CuI unstable, and halides with less Cu too stable."], "values": {"band_gap_eV": 4.52, "gap_type": "indirect", "valence_top_at": "zone-boundary point k = (0.5, 0.5, 0.5)", "conduction_bottom_at": "Γ", "least_direct_gap_eV": 4.57, "least_direct_gap_at": "Γ", "band_gap_with_spin_orbit_eV": 4.48}, "measured": ["Measured on CuAlBrCl3 (alloy, P-42c): optical gap 4.39 eV (diffuse reflectance onset)."], "structure": {"cell": {"a": 5.365, "b": 5.383, "c": 6.292, "alpha": 65.98, "beta": 65.29, "gamma": 90.62}, "sites": [["Cu", "1a", 0, 0, 0], ["Al", "1a", 0.7465, 0.2343, 0.5086], ["Br", "1a", 0.1337, 0.6011, 0.2567], ["Cl", "1a", 0.3998, 0.3553, 0.7489], ["Cl", "1a", 0.6296, 0.1254, 0.2636], ["Cl", "1a", 0.8573, 0.882, 0.747]], "relaxed_in": "r²SCAN+rVV10", "starting_structure": "a calculated one from the Open Quantum Materials Database"}, "ground_state": {"method": "r²SCAN+rVV10", "program": "dft", "energy_above_hull_meV_per_atom": 37, "band_gap_eV": 3.1, "magnetic_order": "none"}, "notes_on_the_results": {"notes": ["The gap with spin–orbit coupling is HSE06's, less the 0.04 eV that the coupling takes from the gap in r²SCAN on this structure."], "on_the_method": {"known_error": "In our tests on ten ionic halides to which it gave 4 to 6 eV, HSE06 was 1.1 to 2.6 eV narrower than the measured band gap."}}, "run_times": {"this_property": ["HSE06 single point with band energies (6 atoms, 45 k-points, bands at 8 k-points): 5 s on 16 vCPUs (AMD EPYC).", "r²SCAN single point, 2 runs (6 atoms): 11 s (72 k-points) and 32 s (294 k-points) on 4 vCPUs (Intel Xeon).", "r²SCAN single point with band energies (6 atoms, 72 k-points, bands at 246 k-points): 6 s on 16 vCPUs (AMD EPYC).", "r²SCAN single point with band energies, 2 runs (6 atoms, 72 k-points): 12 s (bands at 15 k-points) and 21 s (bands at 29 k-points) on 4 vCPUs (Intel Xeon).", "r²SCAN+SOC single point with band energies (6 atoms, 72 k-points, with a search for the band edges over many further k-points): 32 s on 16 vCPUs (Intel Xeon).", "Together these used 17 vCPU-minutes.", "Of these, the runs added for a study of the band edges with spin–orbit coupling (methods run: r²SCAN, r²SCAN+SOC) used 15 vCPU-minutes.", "A calculation may also rest on runs that weren't added for it."]}}